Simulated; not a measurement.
{"formula": "ZnGeSe2", "space_group": "R3m", "property": "relaxed structure and formation energy", "method": {"name": "r²SCAN+rVV10", "program": "dft", "known_error": "On layered crystals in our tests, it missed measured formation enthalpies by 0.08 eV per atom and volumes by 1.9% on average. Its competing phases and elements may have used any of our builds. Put on one zero, their energies agreed within 0.13 meV per atom in nine of ten, but about one magnetic run in fifty ended in another state."}, "notes": ["A learned potential took the relaxation's first steps, and DFT finished it. No distortion of lower symmetry was looked for, except any that an order of spins or orbitals brings, so the crystal may be unstable against one.", "The hull is built from a list of measured and predicted phases of these elements, in the same method. Most of those were relaxed by a learned potential and then loosely by DFT, which in a few left the potential's cell as it was.", "A label such as Se1 counts that element's sites, in the structure's order.", "The formation energy is relative to hcp Zn, diamond Ge and trigonal Se.", "Our list of phases has no other structure of this formula, so none was compared.", "The gap in r²SCAN+rVV10 is typically 20 to 30% too narrow, by our tests."], "structure": {"cell": {"a": 3.924, "c": 21.27}, "sites": [["Zn", "3a", 0, 0, 0], ["Ge", "3a", 0, 0, 0.1532], ["Se", "3a", 0, 0, 0.3745], ["Se", "3a", 0, 0, 0.8827]], "relaxed_in": "r²SCAN+rVV10", "before_relaxation": {"source": "a calculated one from the Alexandria database", "space_group": "R3m", "cell": {"a": 3.99, "c": 21.428}, "sites": [["Zn", "3a", 0, 0, 0], ["Ge", "3a", 0, 0, 0.1528], ["Se", "3a", 0, 0, 0.3754], ["Se", "3a", 0, 0, 0.8819]]}}, "values": {"formation_energy_eV_per_atom": -0.433, "energy_above_hull_meV_per_atom": 102, "cohesive_energy_eV_per_atom": 3.22, "band_gap_eV": 1.27, "gap_is_direct": false, "least_direct_gap_eV": 1.42, "density_g_per_cm3": 5.2, "volume_Å3_per_atom": 23.63, "magnetic_order": "none", "dimensions_of_bonding": 2, "is_polar": true, "nearest_neighbours_Å": {"Zn–Se": 2.43, "Ge–Se": 2.63}, "neighbours": {"Zn": "4 Se (3 at 2.43 and 1 at 2.49 Å) and 1 Ge at 3.26 Å [ZnSe₄ tetrahedron]", "Ge": "6 Se (3 at 2.63 and 3 at 3.29 Å) and 1 Zn at 3.26 Å", "Se1": "3 Zn at 2.43 Å and 3 Ge at 3.29 Å", "Se2": "1 Zn at 2.49 Å and 3 Ge at 2.63 Å"}, "shortest_distances_of_other_pairs_Å": {"Zn–Zn": 3.92, "Ge–Ge": 3.92}, "lowest_mixture_of_other_formulas": [{"formula": "GeSe", "space_group": "R-3m", "share_of_atoms": 0.5, "formation_energy_eV_per_atom": -0.242, "structure_is_from": "Alexandria"}, {"formula": "ZnSe", "space_group": "F-43m", "share_of_atoms": 0.5, "formation_energy_eV_per_atom": -0.828, "structure_is_from": "the Materials Project"}], "energy_above_that_mixture_meV_per_atom": 102}, "notes_on_the_results": {"notes": ["Through its 4 Se, Zn shares a face with 1 Ge, and corners with 6 Zn (Zn–Se–Zn 108°) and 9 Ge. Through its 6 Se, Ge shares a face with 1 Zn, edges with 6 Ge, and corners with 9 Zn.", "The strongest bonds, judged by their lengths, form layers, and the shortest contact between those is Zn–Ge at 3.26 Å.", "The GeSe in the mixture lies 29 meV per atom below a measured form, which is in space group Pnma (COD 1528768).", "No moments survive from a start with parallel spins.", "The band gap is indirect, from a point near k = (0.06, 0.06, 1.5) to the zone-boundary point k = (0, 0.5, 1). The least direct gap lies at the zone-boundary point k = (0, 0, 1.5). Here k is in the reciprocal axes of the conventional cell."]}, "run_times": {"relaxation_and_ground_state": ["The learned potential PET-MAD, first guess at the structure, which DFT may not use (4 atoms): 10 s on 4 vCPUs (AMD EPYC).", "r²SCAN+rVV10 single point (4 atoms, 108 k-points, spin-polarised): 9 s on 4 vCPUs (AMD EPYC).", "r²SCAN+rVV10 relaxation, 2 runs (4 atoms): 12 s (108 k-points, 6 steps) and 19 s (400 k-points, 5 steps) on 4 vCPUs (AMD EPYC).", "r²SCAN+rVV10 single point with band energies, 3 runs (4 atoms, 108 k-points): from 6 s (bands at 12 k-points) to 9 s (bands at 81 k-points) on 4 vCPUs (AMD EPYC), summing to 22 s.", "Together these used 4.8 vCPU-minutes."]}}